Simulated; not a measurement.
{"formula": "Ba2Eu2Sb2O", "space_group": "I4/mmm", "property": "plasma frequency and Fermi velocity", "method": {"name": "r²SCAN+rVV10", "program": "The DFT code and BoltzTraP2 26.3.1", "known_error": "In our tests on 28 metals, its plasma frequencies missed the measured ones by 13% in the median and were mostly too high, most of all in the magnets Fe and FeSn, at 1.7 and 2.6 times the measured."}, "notes": ["BoltzTraP2 interpolated the bands from 244 irreducible k-points. The sums over the Fermi surface are at 300 K, without spin–orbit coupling. The plasma frequency is Drude's, unscreened. All electrons are taken to have one mean free path λ, which isn't calculated. Correlations that make electrons heavier are left out.", "These are the figures of the magnetic order that is given, and can change much with that order.", "The remaining notes are on the crystal's structure and ground state.", "r²SCAN can make the volume of a compound of divalent Eu 5% too small."], "caution": "Some of these results are doubtful; see the notes after them.", "structure": {"cell": {"a": 4.983, "c": 17.763}, "sites": [["Ba", "4e", 0, 0, 0.1677], ["Eu", "4c", 0, 0.5, 0], ["Sb", "4e", 0, 0, 0.3709], ["O", "2a", 0, 0, 0]], "relaxed_in": "r²SCAN+rVV10", "starting_structure": "a calculated one, made by putting other elements into a structure from the Materials Project or the Crystallography Open Database and relaxing it with the learned potential PET-OMat"}, "values": {"plasma_frequency_eV": 0.56, "rms_fermi_velocity_1e5_m_per_s": 2.32, "resistivity_times_mean_free_path_1e-16_ohm_m2": 486, "lowest_plasma_frequency_eV": 0.38, "highest_plasma_frequency_eV": 0.63, "resistivity_times_mean_free_path_along_best_axis_1e-16_ohm_m2": 433, "resistivity_times_mean_free_path_along_worst_axis_1e-16_ohm_m2": 643, "spin_polarisation_of_current_percent": -54}, "ground_state": {"method": "r²SCAN+rVV10", "program": "dft", "energy_above_hull_meV_per_atom": 0, "magnetic_order": "ferromagnetic", "kind_of_order_is_decided_in_this_method": false}, "notes_on_the_results": {"notes": ["The plasma frequency is 0.63 eV in the ab plane and 0.38 along c, with a root mean square of 0.56.", "The resistivity times λ is 433 × 10⁻¹⁶ Ω m² in the ab plane and 643 along c, with a harmonic mean of 486.", "The mean plasma frequency is 0.27 eV for the majority spin and 0.49 eV for the minority spin, which add in squares. In these sums the two spins have 0.06 and 0.01 states per eV and atom, with root-mean-square velocities of 1.23 and 4.75 × 10⁵ m/s. With one relaxation time, the current's spin polarisation is 54%, in favour of the minority spin.", "r²SCAN+rVV10 puts europium's filled 4f states too high, so the real crystal may be a semiconductor, with no Fermi surface.", "In this method it has few carriers, whose number rests on a slight overlap of the bands, so these figures are only rough.", "The remaining notes are on the crystal's structure and ground state.", "The magnetic order is undecided, since the lowest states are too close to rank with confidence.", "r²SCAN puts europium's filled 4f states too high, which often closes a gap, and then makes its magnetic order unreliable. In that functional the crystal's electrons nearly fill whole bands, so the real one may well be a semiconductor.", "Spin–orbit coupling takes the ground state's density of states at the Fermi level from 0.10 to 0.76 per eV per atom. So large a change may come from a sharp peak, and is then unreliable.", "r²SCAN+rVV10 can choose the wrong magnetic order in a metal."]}, "run_times": {"this_property": ["r²SCAN+rVV10 single point with band energies, 5 runs (7 atoms, 392 k-points, spin-polarised): from 18 s (bands at 46 k-points) to 46 s (bands at 320 k-points) on 16 vCPUs (Intel Xeon), summing to 2.6 min.", "BoltzTraP2, band interpolation and Boltzmann transport, 3 runs (7 atoms, 19 bands): from 5 s (108 irreducible k-points) to 7 s (244 irreducible k-points) on 4 vCPUs (Intel Xeon), summing to 18 s.", "Together these used 43 vCPU-minutes."]}}